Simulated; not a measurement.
{"formula": "Ba2In2O5", "space_group": "P4/mmm", "property": "band gap", "method": {"name": "HSE06, without phonons or spin–orbit coupling, but for the values that name the coupling", "program": "dft", "known_error": "In our tests on 31 oxides and halides of Zn, Cd, Ga, In, Ge, Sn or Sb, HSE06's gap was nearly always narrower than the measured one, by 0.55 eV on average."}, "caution": "The crystal's structure or ground state is in some doubt; see the notes after the results.", "structure": {"cell": {"a": 4.212, "c": 8.351}, "sites": [["Ba", "1a", 0, 0, 0], ["Ba", "1b", 0, 0, 0.5], ["In", "2h", 0.5, 0.5, 0.2465], ["O", "1c", 0.5, 0.5, 0], ["O", "4i", 0, 0.5, 0.2838]], "relaxed_in": "r²SCAN", "starting_structure": "a calculated one from the Open Quantum Materials Database"}, "values": {"band_gap_eV": 1.45, "gap_type": "indirect", "valence_top_at": "M", "conduction_bottom_at": "Γ", "least_direct_gap_eV": 2.31, "least_direct_gap_at": "Γ", "band_gap_with_spin_orbit_eV": 1.45}, "measured": ["Measured on Ba2In2O5 (Ima2): optical gap 2.94 eV (at an unstated temperature, by diffuse reflectance spectroscopy, on a polycrystal)."], "ground_state": {"method": "r²SCAN", "program": "dft", "energy_above_hull_meV_per_atom": 44, "band_gap_eV": 0.72, "magnetic_order": "none"}, "notes_on_the_results": {"notes": ["Spin–orbit coupling doesn't change the gap in r²SCAN on this structure, and so is taken not to change HSE06's.", "The remaining notes are on the crystal's structure and ground state.", "Another structure of this formula, one from the Materials Project in space group Ima2, lies 43 meV per atom below the crystal."]}, "run_times": {"this_property": ["HSE06 single point (9 atoms, 128 k-points): 12 s on 16 vCPUs (AMD EPYC).", "r²SCAN+SOC single point with band energies (9 atoms, 100 k-points, with a search for the band edges over many further k-points): 7 s on 16 vCPUs (AMD EPYC).", "Together these used 5.1 vCPU-minutes.", "Of these, the runs added for a study of the band edges with spin–orbit coupling (methods run: r²SCAN+SOC) used 1.9 vCPU-minutes.", "A calculation may also rest on runs that weren't added for it."]}}